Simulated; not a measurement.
{"formula": "LaIr2GaSi", "space_group": "P4/nmm", "property": "orbital make-up of the electronic states", "method": {"name": "r²SCAN, with Löwdin's projections of the states", "program": "our DFT code", "known_error": "In our tests on 61 crystals, our DFT code and VASP agreed within 0.05 eV on a centre and 1 point on a share nine times in ten, but another choice of orbitals often changes a share by 10 to 60% of itself, and typically moves a centre by 0.1 eV, or by 0.3 for an early metal's d and 0.7 for a metal's p."}, "notes": ["Our DFT code projects the states on free atoms' orbitals, made orthogonal by Löwdin's method, and our own script averages over energy, so counts and shares are approximate.", "A shell's centre is the mean energy of the middle 80% of its filled states, over all its element's atoms, and its marks are the means around their 10% and 90% points. Its count includes its share of the bonds, so a formally empty shell has one too.", "Energies are from the Fermi level, and states are counted down to −12 eV, or −17 for La 5d, Ga 4s, Ga 4p and Si 3p. A shell may have gaps between its marks, so its centre is a mean and needn't be a level. Weight in a distant band can pull a mark far out, and the centre too.", "Densities of states are of both spins, and are converged to about 5%, except beside narrow peaks and in dips. Those at the Fermi level are averaged over about 0.1 eV, so beside a steep edge they take in its tail.", "The rest of the states lies in shells that aren't named, such as most elements' outer s, or in no orbital, as between the atoms. Most metals' empty p shells aren't projected on, so their neighbours' counts and shares take in part of that weight.", "The d shell of La is wide enough to take in part of the neighbours' states, so its weight in the filled states and at the Fermi level can be too high.", "The f shell of La is empty in the free atom, so its count is mixed in from other states, and its weight in the filled states and at the Fermi level depends much on the projection.", "These states are calculated without spin–orbit coupling, which would split Ir 5d."], "values": {"filled_shells": {"La 5d": {"electrons_per_atom": 2.1, "centre_eV": -3.17, "lower_mark_eV": -7.8, "upper_mark_eV": -0.4}, "La 4f": {"electrons_per_atom": 0.2, "centre_eV": -2.19, "lower_mark_eV": -5.0, "upper_mark_eV": -0.2}, "Ir 5d": {"electrons_per_atom": 8.1, "centre_eV": -3.15, "lower_mark_eV": -5.5, "upper_mark_eV": -1.6}, "Ga 4s": {"electrons_per_atom": 1.1, "centre_eV": -6.95, "lower_mark_eV": -9.3, "upper_mark_eV": -2.1}, "Ga 4p": {"electrons_per_atom": 2.0, "centre_eV": -3.8, "lower_mark_eV": -8.9, "upper_mark_eV": -0.4}, "Si 3p": {"electrons_per_atom": 2.8, "centre_eV": -4.33, "lower_mark_eV": -6.8, "upper_mark_eV": -1.3}}, "states_at_the_fermi_level_per_eV_per_atom": 0.62, "mean_states_per_eV_per_atom_in_ranges_from_the_fermi_level": {"−1.5 to 0 eV": 0.42, "−0.3 to 0 eV": 0.54, "0 to 0.3 eV": 0.61, "0 to 1.5 eV": 0.54}, "shares_at_the_fermi_level_percent": {"Ir 5d": 28, "La 5d": 26, "Ga 4p": 22, "Si 3p": 8, "La 4f": 3, "Ga 4s": 2, "the rest": 9}, "states_at_the_fermi_level_per_eV_per_atom_of_its_element": {"La 5d": 0.82, "La 4f": 0.11, "Ir 5d": 0.44, "Ga 4s": 0.07, "Ga 4p": 0.69, "Si 3p": 0.26}}, "structure": {"origin_choice": 2, "cell": {"a": 4.181, "c": 10.367}, "sites": [["La", "2c", 0.25, 0.25, 0.2513], ["Ir", "2a", 0.75, 0.25, 0], ["Ir", "2c", 0.25, 0.25, 0.6452], ["Ga", "2b", 0.75, 0.25, 0.5], ["Si", "2c", 0.25, 0.25, 0.879]], "relaxed_in": "r²SCAN", "starting_structure": "a calculated one from the Open Quantum Materials Database"}, "ground_state": {"method": "r²SCAN", "program": "our DFT code", "energy_above_hull_meV_per_atom": 0, "magnetic_order": "none"}, "notes_on_the_results": {"notes": ["Within 1.5 eV of the Fermi level the density of states, per eV and atom and averaged over about 0.1 eV, is highest (0.67) at +1.05 eV. Within 1.5 eV of the Fermi level it is lowest (0.32) at −1.05 eV."]}, "run_times": {"this_property": ["Our DFT code, r²SCAN single point with density of states (10 atoms, 324 k-points, 1,792-point k-mesh for the density of states): 16 s on 16 vCPUs (AMD EPYC)."]}}